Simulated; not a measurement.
{"formula": "NaPd3Ge2", "space_group": "Imma", "property": "optical response and colour of a metal", "method": {"name": "r²SCAN", "program": "dft", "known_error": "In our tests on 21 metals, its reflectance near 633 nm missed the measured one by 4 percentage points in the median, but by 19 to 28 in copper, TiN and AuAl₂, and in an earlier test by 38 in VN."}, "notes": ["The spectrum is that of independent particles, without local fields or spin–orbit coupling. The free electrons' damping isn't calculated, but taken as 0.1 eV. The transitions between bands are smeared by 0.1 eV, and their lifetimes, which would smooth peaks and dips, are left out.", "A reflectance is a flat surface's at normal incidence, and the colour is that of its mirror reflection in daylight. They and ε are means over polarisations. The film is free-standing and has that mean ε, and the sunlight is AM1.5G. The sphere is far smaller than the wavelength, and a value for a range is a mean over photon energy.", "The lowest plasmon is taken as the first energy at which ε₁ rises through zero with an ε₂ under 2, or under 5 if that zero is sharp. The strongest peak of energy loss can lie far higher. Over 8 eV ε₁ often grazes zero, so the plasmon can be many eV wide, and another zero could have counted. Its energy hasn't been tested against measurement."], "values": {"unscreened_plasma_energy_of_free_electrons_eV": 2.9, "least_unscreened_plasma_energy_over_polarisations_eV": 2.78, "polarisation_of_plasmon_and_onset": "along a", "lowest_plasmon_eV": 15.39, "interband_onset_eV": null, "reflectance_percent": {"450 nm": 48, "550 nm": 46, "633 nm": 50, "650 nm": 51}, "permittivity_at_633_nm": {"ε1": -0.17, "ε2": 16}, "interband_ε2": {"0.5 eV": 38, "0.75 eV": 27, "1 eV": 35, "1.25 eV": 22, "1.5 eV": 19, "2 eV": 15, "3 eV": 11, "5 eV": 6.1}, "plasmonic_quality_−ε1/ε2_at_633_nm": 0.01, "colour_CIELAB": {"L*": 74, "a*": 1, "b*": -1, "C*": 1}, "sunlight_absorbed_by_an_opaque_piece_percent": 48, "daylight_through_a_10_nm_film_percent": 29, "width_of_hyperbolic_range_eV": 0.0, "absorption_of_a_small_sphere_in_water_um2_per_um3": {"400 to 700 nm": 18, "700 to 1350 nm": 6.2}, "mean_interband_ε2_from_800_to_2500_nm": 27}, "structure": {"cell": {"a": 7.294, "b": 10.011, "c": 5.8}, "sites": [["Na", "4e", 0, 0.25, 0.7126], ["Pd", "4c", 0.25, 0.25, 0.25], ["Pd", "8f", 0.2991, 0, 0], ["Ge", "8h", 0, 0.0786, 0.1859]], "relaxed_in": "r²SCAN", "starting_structure": "a calculated one from the Open Quantum Materials Database"}, "ground_state": {"method": "r²SCAN", "program": "dft", "energy_above_hull_meV_per_atom": 0, "magnetic_order": "none"}, "notes_on_the_results": {"notes": ["The free electrons' plasma energy is 2.90 eV (3.1 along a, 2.8 along b and 2.8 along c). The plasmon is given for light polarised along a, where the crystal conducts best. That polarisation's ε₁ first rises through zero at 0.77 eV, but with an ε₂ of 33 that is too damped to count as a plasmon. The lowest zero that is sharp, or has little loss, is the plasmon at 15.39 eV.", "For light polarised along a, the ε₂ of the transitions between bands is already over 1 at 0.3 eV, the lowest energy that is looked at, so no onset is given. A clear window, in which it stays under 1 just above the plasmon, is looked for only where the plasmon lies under 5 eV.", "At 633 nm, by axis, ε is 0.04 + 20i along a, −2.4 + 15i along b and 1.8 + 12i along c. Depending on the polarisation, it reflects 54% along a, 53% along b and 43% along c, a contrast of 11 points.", "The absorption of a small sphere of it in water has no strong, clear peak between 0.5 and 5 eV, but rises to 62 μm² per μm³ by 5 eV. The sphere's plasmon needs ε₁ near −3.5 and a small ε₂.", "From 2.99 eV to 6.24 eV, ε₁ is negative for one polarisation and positive for another, and that is the widest of several such stretches. But to count as hyperbolic it has to be larger in size than ε₂ in both, and no such range is 0.05 eV wide. Within that stretch it comes nearest at 4.18 eV, where ε is −1.9 + 7.3i along a, 1.5 + 5.8i along b and 0.98 + 6.7i along c."]}, "run_times": {"this_property": ["r²SCAN single point with independent-particle optics (12 atoms, 360 k-points, 93 empty bands): 41 min on 4 vCPUs (AMD EPYC)."]}}